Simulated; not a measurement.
{"formula": "Sr2GaTaO6", "space_group": "I4/m", "property": "point defect", "of": {"defect": "Ho on Sr's site"}, "method": {"name": "HSE06 supercell at one k-point, with the atoms held where r²SCAN left them after a search in PBEsol, and corrected for its size, with the 4f electrons of Ho held in the core, as many as Ho³⁺ has", "program": "VASP 6.6.1, with our DFT code for the band gap and the permittivities, and pydefect 0.10.1 for the correction", "known_error": "This sort of defect wasn't checked systematically, but donors' levels deeper than 0.1 eV were 0.3 eV from measured ones on average, and anion vacancies' 0.5 eV; any level at which the 4f shell of Ho gains or loses an electron is missing, and so is any charge that needs one."}, "notes": ["Charges from +1 to −1 were calculated, in a supercell of 60 atoms whose images lie 9.6 Å apart. There, at one mean-value k-point, away from Γ, VASP relaxed twelve defect structures with PBEsol, and then, with r²SCAN, the best at each charge that the defect held. A relaxation stops, often at its first step in the second functional, once it is predicted to gain under 4 meV more in the first or 8 meV in the second, and that gain is counted. One that runs out of steps may have up to 50 meV left. The size correction (after Kumagai and Oba) uses a static permittivity of 25 to 27 by axis.", "The 4f electrons of Ho are held in the core, so any band edge, level or trapping that they would bring is left out.", "Only the nearest neighbours are listed, so longer bonds may be left out.", "In such a compound of Ta, HSE06's gap may be too wide as well as too narrow, and the levels' depths err with it.", "The remaining notes are on the crystal's structure and ground state.", "In a wide-gap oxide of Ti, V, Nb, Ta, Mo or W, the gap in r²SCAN is typically 0 to 15% below the measured edge of absorption, by our tests.", "With spin–orbit coupling a gap in r²SCAN is usually too narrow, so it needn't be nearer the real one than the gap without."], "structure": {"cell": {"a": 5.561, "c": 7.927}, "sites": [["Sr", "4d", 0, 0.5, 0.25], ["Ga", "2a", 0, 0, 0], ["Ta", "2b", 0, 0, 0.5], ["O", "4e", 0, 0, 0.2503], ["O", "8h", 0.2222, 0.2777, 0]], "relaxed_in": "r²SCAN", "starting_structure": "a measured one from the Crystallography Open Database"}, "values": {"host_band_gap_eV": 5.66, "stable_charges": [1, 0], "further_charges_may_be_stable": true, "transition_levels": [{"charges": "+1/0", "above_valence_band_eV": 5.06, "below_conduction_band_eV": 0.6}]}, "ground_state": {"method": "r²SCAN", "program": "our DFT code", "energy_above_hull_meV_per_atom": 0, "magnetic_order": "none"}, "notes_on_the_results": {"notes": ["VASP then ran HSE06 on two of the defect's structures and on the perfect cell, with the atoms held. Those are the states that were stable in r²SCAN or might become so, and the hybrid hasn't tested any other charge. The valence-band top is the perfect cell's highest level, moved by r²SCAN's step from its k-point to the true top, and the gap of 5.7 eV is HSE06's by our DFT code. These values leave out spin–orbit coupling, which narrows the ground state's gap by 0.11 eV.", "As the Fermi level rises through the gap, the defect's charge goes from +1 to 0. (+1/0) lies 5.06 eV above the valence-band top and 0.60 eV below the conduction-band bottom. No negative state was found to be stable in the gap (but no starting structure put a second electron into the first one's distortion).", "Counting from the valence-band top, the study from r²SCAN's energies, in the same gap, has (+1/0) at 4.68 eV. That study's energy at a charge of 0 isn't plain r²SCAN's, whose self-interaction tends to spread a carrier. The trapped electron's energy is taken from its orbital, as calculated in the same structure without that carrier.", "At a charge of +1, it has 10 O at 2.38 to 3.04 Å, where Sr had 12 O at 2.64 to 2.95 Å (of which 2 O are now 3.07 Å away). At a charge of 0, with one unpaired electron and 79% of the atoms' spin on one Ta, it has 10 O at 2.31 to 3.09 Å, where Sr had 12 O at 2.64 to 2.95 Å (of which 2 O are now 3.15 to 3.18 Å away).", "With self-interaction taken out, the study in r²SCAN traps an electron 0.98 eV from the conduction-band bottom, at a charge of 0. Methods can differ by half an eV or more on such a carrier, even on one structure."]}, "run_times": {"this_property": ["Our DFT code, HSE06 single point with band energies (10 atoms, 4×4×4 k-mesh, bands at 3 k-points): 24 s on 16 vCPUs (AMD EPYC).", "Our DFT code, r²SCAN single point with band energies (10 atoms, 6×6×6 k-mesh, bands at 4 k-points): 11 s on 4 vCPUs (AMD EPYC).", "Our DFT code, r²SCAN DFPT Γ-point phonons, permittivity and Born charges with their ground state (10 atoms, 4×4×4 k-mesh, further k-points of its own for the field's response): 21 s on 16 vCPUs (Intel Xeon).", "pydefect, finite-size charge corrections, 20 runs: 2 to 4 s each on 4 vCPUs (AMD EPYC), summing to 51 s.", "Its runs, timed or not, include those on the perfect crystal, and the semilocal search for the defect's structures."]}}